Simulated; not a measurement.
{"formula": "LaGdZn6Si3", "space_group": "P-6", "property": "Mössbauer parameters", "of": {"nucleus": "155Gd"}, "method": {"name": "r²SCAN", "program": "dft", "known_error": "In our tests its isomer shifts missed 17 measured ones by 0.02 mm/s on average, of a range of 0.7."}, "notes": ["The parameters are for atoms at rest. Velocities are for the γ ray of 86.5 keV. The coupling is eQVzz, for the ground level's tabulated quadrupole moment Q of +1270 mb (Stone, IAEA, INDC(NDS)-0833, 2021).", "The isomer shift is against a source in SmPd₃, from the density at the nucleus by a straight line that is fitted to the measured shifts of 17 sites. Thirteen of those sites are in closely related silicides, and none is in an oxide. In our tests on three metals, Vzz was 0.4 to 1.6 times the measured one.", "Spin–orbit coupling is left out, which can move the gradients at and beside Gd. In our tests it moved some heavy elements' by next to nothing, and Bi's in Bi₂Se₃ by over half.", "The gradients are those of the magnetic state, whose order, uneven filling of the orbitals or slight distortion can give a site a gradient or an asymmetry that the structure's symmetry forbids.", "The remaining notes are on the crystal's structure and ground state.", "r²SCAN can choose the wrong magnetic order in a metal."], "structure": {"cell": {"a": 7.496, "c": 4.059}, "sites": [["La", "1a", 0, 0, 0], ["Gd", "1c", "1/3", "2/3", 0], ["Zn", "3j", 0.4841, 0.1348, 0], ["Zn", "3k", 0.3685, 0.3307, 0.5], ["Si", "3k", 0.0435, 0.3395, 0.5]], "relaxed_in": "r²SCAN", "starting_structure": "a calculated one from the Open Quantum Materials Database"}, "values": {"sites": {"Gd": {"isomer_shift_mm_per_s": 0.64, "quadrupole_coupling_mm_per_s": -1.54, "Vzz_1e21_V_per_m2": -3.5, "asymmetry": 0, "Vzz_axis": "along c"}}}, "ground_state": {"method": "r²SCAN", "program": "dft", "energy_above_hull_meV_per_atom": 3, "magnetic_order": "antiferromagnetic"}, "notes_on_the_results": {"notes": ["No hyperfine field is given, since in our tests at Eu and Gd its contact part was 3 to 8 times the whole measured field."]}, "run_times": {"this_property": ["r²SCAN single point with electric field gradients, 2 runs (22 atoms, spin-polarised): 1.9 min (294 k-points) and 2.7 min (600 k-points) on 16 vCPUs (Intel Xeon)."]}}